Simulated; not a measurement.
{"series": "Wurtzites, in a cell of 48 formula units, as a film at -2% strain", "what_changes": "the host", "about": "These values are gathered from the members' own records, and the series may have further members that aren't given here. A pair of members is compared in the methods that have both. The methods disagree on it if two put it in opposite orders, each by more than any stated margin, and it's otherwise too close to tell if one is within that margin. Signs are counted likewise. A percentage is null where the mean size is within the margin. Agreement between methods doesn't show that they're right.", "quantities": [{"quantity": "the wurtzite phase's gap, in eV", "methods_and_checks": ["DFT, from structures that the learned potential PET-MAD proposed. Each semilocal functional has its own relaxations, and any other method is a single point on those of r²SCAN+rVV10. A film is a bulk cell, strained from its own composition's stress-free wurtzite phase. The gap counts a defect's level. The nearest checks against measurements follow. The HSE06 gap, against AlScN, AlBN, AlYN and ZnMgO films: 12% off on 13 values (mark 10%); the changes are 39% off; 7 of 8 go the right way. This missed our marks."], "members": [{"member": "AlN", "r²SCAN+rVV10": 5.27, "r²SCAN": 5.27, "PBEsol": 4.45, "LDA": 4.77, "HSE06": 6.02, "G₀W₀@r²SCAN": 6.83}, {"member": "GaN", "r²SCAN+rVV10": 2.44, "r²SCAN": 2.43, "PBEsol": 1.95, "LDA": 2.18, "HSE06": 3.35, "G₀W₀@r²SCAN": 3.72}, {"member": "ZnO", "r²SCAN+rVV10": 1.19, "r²SCAN": 1.23, "PBEsol": 0.69, "LDA": 0.78, "HSE06": 2.54, "G₀W₀@r²SCAN": 3.07}], "agreement": {"margin": 0.03, "all methods": {"on_each_member's_sign": {"agree": 3, "disagree": 0}, "on_each_pair's_order": {"agree": 3, "disagree": 0}}, "r²SCAN against r²SCAN+rVV10": {"on_each_member's_sign": {"agree": 3, "disagree": 0}, "on_each_pair's_order": {"agree": 3, "disagree": 0}, "mean_difference": 0.01, "mean_absolute_difference_as_percent_of_the_mean_size": 0.6, "mean_absolute_difference_in_changes_between_members_as_percent_of_their_mean_size": 1.2}, "PBEsol against r²SCAN+rVV10": {"on_each_member's_sign": {"agree": 3, "disagree": 0}, "on_each_pair's_order": {"agree": 3, "disagree": 0}, "mean_difference": -0.603, "mean_absolute_difference_as_percent_of_the_mean_size": 20.3, "mean_absolute_difference_in_changes_between_members_as_percent_of_their_mean_size": 8.1}, "LDA against r²SCAN+rVV10": {"on_each_member's_sign": {"agree": 3, "disagree": 0}, "on_each_pair's_order": {"agree": 3, "disagree": 0}, "mean_difference": -0.39, "mean_absolute_difference_as_percent_of_the_mean_size": 13.1, "mean_absolute_difference_in_changes_between_members_as_percent_of_their_mean_size": 5.9}, "HSE06 against r²SCAN+rVV10": {"on_each_member's_sign": {"agree": 3, "disagree": 0}, "on_each_pair's_order": {"agree": 3, "disagree": 0}, "mean_difference": 1.0, "mean_absolute_difference_as_percent_of_the_mean_size": 33.8, "mean_absolute_difference_in_changes_between_members_as_percent_of_their_mean_size": 14.7}, "G₀W₀@r²SCAN against r²SCAN+rVV10": {"on_each_member's_sign": {"agree": 3, "disagree": 0}, "on_each_pair's_order": {"agree": 3, "disagree": 0}, "mean_difference": 1.57, "mean_absolute_difference_as_percent_of_the_mean_size": 53.0, "mean_absolute_difference_in_changes_between_members_as_percent_of_their_mean_size": 14.7}}}, {"quantity": "the barrier to uniform reversal by the layered hexagonal structure, in meV per formula unit", "methods_and_checks": ["DFT, from structures that the learned potential PET-MAD proposed. Each semilocal functional has its own relaxations, and any other method is a single point on those of r²SCAN+rVV10. A film is a bulk cell, strained from its own composition's stress-free wurtzite phase. A barrier is its top over the starting state, so it leaves out the larger climb from any lower structure on the way. Barriers have no measured values. The nearest checks against measurements follow, for r²SCAN+rVV10. The steepest slope of a uniform reversal's energy against its polarisation, in stress-free cells, against alloy films' coercive fields: 4.0 times as large on 9 values (mark 50%). This missed our marks. In clamped AlScN it's 6 times. Films switch by nuclei and moving walls. That slope's relative changes, against those of coercive fields: the changes are 39% off; 12 of 14 go the right way. This met our marks."], "members": [{"member": "AlN", "r²SCAN+rVV10": 609.6, "r²SCAN": 611.4, "PBEsol": 567.5, "LDA": 583.8, "HSE06": 603.5, "RPA@r²SCAN": 605.1}, {"member": "GaN", "r²SCAN+rVV10": 705.4, "r²SCAN": 683.9, "PBEsol": 672.4, "LDA": 710.8, "HSE06": 693.9, "RPA@r²SCAN": 721.7}, {"member": "ZnO", "r²SCAN+rVV10": 385.1, "r²SCAN": 372.6, "PBEsol": 367.3, "LDA": 404.8, "HSE06": 411.2, "RPA@r²SCAN": 415.8}], "agreement": {"margin": 2.0, "all methods": {"on_each_member's_sign": {"agree": 3, "disagree": 0}, "on_each_pair's_order": {"agree": 3, "disagree": 0}}, "r²SCAN against r²SCAN+rVV10": {"on_each_member's_sign": {"agree": 3, "disagree": 0}, "on_each_pair's_order": {"agree": 3, "disagree": 0}, "mean_difference": -10.7, "mean_absolute_difference_as_percent_of_the_mean_size": 2.1, "mean_absolute_difference_in_changes_between_members_as_percent_of_their_mean_size": 7.3}, "PBEsol against r²SCAN+rVV10": {"on_each_member's_sign": {"agree": 3, "disagree": 0}, "on_each_pair's_order": {"agree": 3, "disagree": 0}, "mean_difference": -31.0, "mean_absolute_difference_as_percent_of_the_mean_size": 5.5, "mean_absolute_difference_in_changes_between_members_as_percent_of_their_mean_size": 7.6}, "LDA against r²SCAN+rVV10": {"on_each_member's_sign": {"agree": 3, "disagree": 0}, "on_each_pair's_order": {"agree": 3, "disagree": 0}, "mean_difference": -0.233, "mean_absolute_difference_as_percent_of_the_mean_size": 3.0, "mean_absolute_difference_in_changes_between_members_as_percent_of_their_mean_size": 14.2}, "HSE06 against r²SCAN+rVV10": {"on_each_member's_sign": {"agree": 3, "disagree": 0}, "on_each_pair's_order": {"agree": 3, "disagree": 0}, "mean_difference": 2.83, "mean_absolute_difference_as_percent_of_the_mean_size": 2.6, "mean_absolute_difference_in_changes_between_members_as_percent_of_their_mean_size": 11.7}, "RPA@r²SCAN against r²SCAN+rVV10": {"on_each_member's_sign": {"agree": 3, "disagree": 0}, "on_each_pair's_order": {"agree": 3, "disagree": 0}, "mean_difference": 14.2, "mean_absolute_difference_as_percent_of_the_mean_size": 3.0, "mean_absolute_difference_in_changes_between_members_as_percent_of_their_mean_size": 11.0}}}, {"quantity": "the barrier on the lowest free path found, in meV per formula unit", "methods_and_checks": ["DFT, from structures that the learned potential PET-MAD proposed. Each semilocal functional has its own relaxations, and any other method is a single point on those of r²SCAN+rVV10. A film is a bulk cell, strained from its own composition's stress-free wurtzite phase. A barrier is its top over the starting state, so it leaves out the larger climb from any lower structure on the way. On a free path the rows of atoms needn't reverse in step, so its barrier depends on the cell's size. The main method is r²SCAN+rVV10. The other methods have only the saddle that is highest in the main one. Barriers have no measured values. The nearest checks against measurements follow, for r²SCAN+rVV10. The steepest slope of a uniform reversal's energy against its polarisation, in stress-free cells, against alloy films' coercive fields: 4.0 times as large on 9 values (mark 50%). This missed our marks. In clamped AlScN it's 6 times. Films switch by nuclei and moving walls. That slope's relative changes, against those of coercive fields: the changes are 39% off; 12 of 14 go the right way. This met our marks."], "members": [{"member": "AlN", "r²SCAN+rVV10": 106.1, "r²SCAN": 101.7, "PBEsol": 104.1, "LDA": 108.2, "HSE06": 102.7}, {"member": "GaN", "r²SCAN+rVV10": 141.5, "r²SCAN": 133.8, "PBEsol": 132.8, "LDA": 142.3, "HSE06": 131.4}, {"member": "ZnO", "r²SCAN+rVV10": 80.5, "r²SCAN": 73.1, "PBEsol": 70.3, "LDA": 79.7, "HSE06": 67.6}], "agreement": {"margin": 2.0, "all methods": {"on_each_member's_sign": {"agree": 3, "disagree": 0}, "on_each_pair's_order": {"agree": 3, "disagree": 0}}, "r²SCAN against r²SCAN+rVV10": {"on_each_member's_sign": {"agree": 3, "disagree": 0}, "on_each_pair's_order": {"agree": 3, "disagree": 0}, "mean_difference": -6.5, "mean_absolute_difference_as_percent_of_the_mean_size": 5.9, "mean_absolute_difference_in_changes_between_members_as_percent_of_their_mean_size": 5.4}, "PBEsol against r²SCAN+rVV10": {"on_each_member's_sign": {"agree": 3, "disagree": 0}, "on_each_pair's_order": {"agree": 3, "disagree": 0}, "mean_difference": -6.97, "mean_absolute_difference_as_percent_of_the_mean_size": 6.4, "mean_absolute_difference_in_changes_between_members_as_percent_of_their_mean_size": 13.4}, "LDA against r²SCAN+rVV10": {"on_each_member's_sign": {"agree": 3, "disagree": 0}, "on_each_pair's_order": {"agree": 3, "disagree": 0}, "mean_difference": 0.7, "mean_absolute_difference_as_percent_of_the_mean_size": 1.1, "mean_absolute_difference_in_changes_between_members_as_percent_of_their_mean_size": 4.8}, "HSE06 against r²SCAN+rVV10": {"on_each_member's_sign": {"agree": 3, "disagree": 0}, "on_each_pair's_order": {"agree": 3, "disagree": 0}, "mean_difference": -8.8, "mean_absolute_difference_as_percent_of_the_mean_size": 8.0, "mean_absolute_difference_in_changes_between_members_as_percent_of_their_mean_size": 15.6}}}, {"quantity": "the polarisation that reverses by the layered hexagonal structure, in μC/cm²", "methods_and_checks": ["DFT, from structures that the learned potential PET-MAD proposed. Each semilocal functional has its own relaxations, and any other method is a single point on those of r²SCAN+rVV10. A film is a bulk cell, strained from its own composition's stress-free wurtzite phase. The nearest checks against measurements follow, for r²SCAN+rVV10. The polarisation, against the remanent one of AlScN, AlBN, AlYN, AlGdN, GaScN and ZnMgO films: 7% off on 15 values (mark 10%); the changes are 37% off; 6 of 6 go the right way. This met our marks."], "members": [{"member": "AlN", "r²SCAN+rVV10": 144.7, "r²SCAN": 144.4, "PBEsol": 143.8, "LDA": 146.3}, {"member": "GaN", "r²SCAN+rVV10": 142.6, "r²SCAN": 142.0, "PBEsol": 141.9, "LDA": 145.2}, {"member": "ZnO", "r²SCAN+rVV10": 94.5, "r²SCAN": 93.6, "PBEsol": 94.4, "LDA": 97.3}], "agreement": {"margin": 0.3, "all methods": {"on_each_member's_sign": {"agree": 3, "disagree": 0}, "on_each_pair's_order": {"agree": 3, "disagree": 0}}, "r²SCAN against r²SCAN+rVV10": {"on_each_member's_sign": {"agree": 3, "disagree": 0}, "on_each_pair's_order": {"agree": 3, "disagree": 0}, "mean_difference": -0.6, "mean_absolute_difference_as_percent_of_the_mean_size": 0.5, "mean_absolute_difference_in_changes_between_members_as_percent_of_their_mean_size": 1.2}, "PBEsol against r²SCAN+rVV10": {"on_each_member's_sign": {"agree": 3, "disagree": 0}, "on_each_pair's_order": {"agree": 3, "disagree": 0}, "mean_difference": -0.567, "mean_absolute_difference_as_percent_of_the_mean_size": 0.4, "mean_absolute_difference_in_changes_between_members_as_percent_of_their_mean_size": 1.6}, "LDA against r²SCAN+rVV10": {"on_each_member's_sign": {"agree": 3, "disagree": 0}, "on_each_pair's_order": {"agree": 3, "disagree": 0}, "mean_difference": 2.33, "mean_absolute_difference_as_percent_of_the_mean_size": 1.8, "mean_absolute_difference_in_changes_between_members_as_percent_of_their_mean_size": 2.4}}}]}